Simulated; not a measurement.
{"formula": "Au2Ga2Se3S", "space_group": "C2", "property": "lattice thermal conductivity", "of": {"temperature_K": 300}, "method": {"name": "the phonons' Boltzmann equation with three-phonon, four-phonon and isotope scattering, and wave-like tunnelling between branches, on forces from r²SCAN", "program": "The DFT code, phono3py 4.13 and FourPhonon 1.3, with our own scripts for the force constants", "known_error": "In our test of r²SCAN near 300 K on 44 crystals that are bonded in three dimensions, it lay typically 13% above single crystals' measured values and 50% above polycrystals', and one in ten was off by a factor of 2."}, "notes": ["The crystal is taken as perfectly ordered, and any mixing of its elements on one kind of site, as in a solid solution, would usually lower the conductivity, and greatly if their masses differ widely.", "The conductivity is a mean over directions, for the perfect lattice as it is at 0 K, whether or not that survives to this temperature.", "The force constants were fitted to the forces in 178 randomly displaced supercells, with Born charges found by perturbation theory with r²SCAN.", "The strongest bonds set the cubic forces' share, which says little of a loosely held atom.", "The carriers' medians are weighted by the heat that each mode carries, and that of the free path needn't be the product of the other two. These medians follow whichever modes still carry the heat, so more scattering can raise them.", "The carriers' speed along a direction is only its part that way, and the figures that name no direction are of the mean.", "Branches are counted from the lowest at each wavevector.", "The phonons' mesh has 1,430 wavevectors, and a listed mode's share of the heat is that of all its equivalent wavevectors together. The modes nearest Γ also stand for the longer waves that the mesh misses, so their shares, and those of the lowest frequencies, depend on the mesh. The four-phonon rates are sampled at random, so the lifetime and share of a mode that is scattered mostly that way can be far off.", "Tunnelling between branches is in the conductivity, and is left out of the shares of the heat and of the medians.", "An element's sites are numbered in the order in which the structure lists them.", "Wavevectors q are in the reciprocal axes of the conventional cell.", "The values leave out spin–orbit coupling.", "The remaining notes are on the crystal's structure and ground state.", "The gap in r²SCAN is typically 20 to 30% too narrow, by our tests.", "With spin–orbit coupling a gap in r²SCAN is usually too narrow, so it needn't be nearer the real one than the gap without."], "caution": "The crystal's structure or ground state is in some doubt; see the notes after the results.", "structure": {"cell": {"a": 12.291, "b": 5.989, "c": 6.057, "beta": 120.6}, "sites": [["Au", "4c", 0.1301, 0, 0.7077], ["Ga", "4c", 0.1242, 0.4964, 0.3538], ["Se", "2a", 0, 0.7349, 0], ["Se", "4c", 0.2721, 0.6983, 0.7489], ["S", "2b", 0, 0.3125, 0.5]], "relaxed_in": "r²SCAN", "starting_structure": "a calculated one from the Open Quantum Materials Database"}, "values": {"conductivity_W_per_m_K": 0.88, "conductivity_by_axis_W_per_m_K": {"a": 0.94, "b": 0.94, "c": 0.58}, "principal_conductivities_W_per_m_K": [0.57, 0.94, 1.1], "isotopically_pure_conductivity_W_per_m_K": 0.89, "conductivity_in_100_nm_grains_W_per_m_K": 0.62, "conductivity_by_axis_within_one_100_nm_grain_W_per_m_K": {"a": 0.65, "b": 0.65, "c": 0.44}, "frequency_below_which_heat_is_carried_in_100_nm_grains_cm-1": {"50%": 26, "90%": 114}, "percent_of_heat_by_the_lowest_three_branches_in_100_nm_grains": 68, "lattice_thermal_diffusivity_mm2_per_s": 0.54, "isochoric_heat_capacity_MJ_per_m3_K": 1.63, "heat_carriers": {"median_free_path_nm": 32, "median_speed_km_per_s": 1.5, "median_lifetime_ps": 18, "percent_of_heat_capacity_that_carries_half_the_heat": 0.38}, "heat_carriers_along_the_best_direction": {"median_speed_km_per_s": 1.3, "median_lifetime_ps": 19, "percent_of_heat_capacity_that_carries_half_the_heat": 0.2}, "heat_carriers_along_the_worst_direction": {"median_speed_km_per_s": 0.75, "median_lifetime_ps": 12, "percent_of_heat_capacity_that_carries_half_the_heat": 0.41}, "frequency_below_which_heat_is_carried_cm-1": {"50%": 20, "90%": 99}, "percent_of_heat_by_frequency_cm-1": {"0 to 20": 50, "20 to 40": 28, "40 to 60": 4, "60 to 80": 4, "80 to 100": 4, "100 to 120": 3, "120 to 140": 1, "140 to 160": 0, "160 to 180": 1, "over 180": 5}, "percent_of_heat_by_branch": {"1": 25, "2": 37, "3": 15, "4": 1, "5": 1, "6": 2, "7 to 24": 17}, "modes_that_carry_the_most_heat": [{"branch": 2, "at": "q = (0, 1/13, 0)", "equivalent_wavevectors": 2, "frequency_cm-1": 10, "speed_km_per_s": 2.2, "lifetime_ps": 200, "percent_of_heat": 4.9}, {"branch": 2, "at": "q = (1/5, 0, 0)", "equivalent_wavevectors": 2, "frequency_cm-1": 14, "speed_km_per_s": 2.2, "lifetime_ps": 84, "percent_of_heat": 3.0}, {"branch": 1, "at": "q = (1/5, 1/13, 0)", "equivalent_wavevectors": 4, "frequency_cm-1": 9, "speed_km_per_s": 1.7, "lifetime_ps": 81, "percent_of_heat": 2.9}, {"branch": 2, "at": "q = (1/55, 0, 1/11)", "equivalent_wavevectors": 2, "frequency_cm-1": 9, "speed_km_per_s": 1.9, "lifetime_ps": 96, "percent_of_heat": 2.6}, {"branch": 2, "at": "q = (2/11, 0, −1/11)", "equivalent_wavevectors": 2, "frequency_cm-1": 10, "speed_km_per_s": 2.0, "lifetime_ps": 88, "percent_of_heat": 2.5}, {"branch": 3, "at": "q = (0, 1/13, 0)", "equivalent_wavevectors": 2, "frequency_cm-1": 12, "speed_km_per_s": 2.7, "lifetime_ps": 58, "percent_of_heat": 2.2}, {"branch": 3, "at": "q = (1/5, 0, 0)", "equivalent_wavevectors": 2, "frequency_cm-1": 16, "speed_km_per_s": 2.4, "lifetime_ps": 44, "percent_of_heat": 1.9}, {"branch": 1, "at": "q = (1/5, 0, 0)", "equivalent_wavevectors": 2, "frequency_cm-1": 10, "speed_km_per_s": 1.7, "lifetime_ps": 85, "percent_of_heat": 1.9}], "heat_capacity_weighted_anharmonic_linewidth_percent_of_frequency": 2.7, "cubic_forces_at_classical_thermal_displacements_percent_of_harmonic": 21, "four_phonon_percent_of_heat_carrying_phonons_scattering": 17, "tunnelling_percent_of_conductivity": 8}, "ground_state": {"method": "r²SCAN", "program": "dft", "energy_above_hull_meV_per_atom": 71, "magnetic_order": "none"}, "notes_on_the_results": {"notes": ["The direction of the lowest principal value lies 6° from c.", "The conductivity would be 20% higher without four-phonon scattering, and 1% lower in the relaxation-time approximation.", "Our own correction for the longest sound waves, which phono3py's mesh samples poorly, gives 14% of the conductivity.", "The grains' walls are taken to scatter every phonon. The conductivity in grains includes 0.07 W/(m K) of tunnelling, which was calculated again with the walls' scattering added to the modes' widths. The values by axis within one grain include tunnelling.", "Tunnelling isn't calculated again for the mean values without four-phonon scattering and with one isotope of each element, but is held at 0.07 W/(m K).", "By the fitted force constants, the lowest optical mode at Γ is 41 cm⁻¹, moving the atoms mostly along c, with 96% of its kinetic energy on Au; and the lowest mode of the waves that double the cell, at q = (0, 0, 1/2), is 23 cm⁻¹, moving the atoms mostly along a, with 73% of its kinetic energy on Au and 15% on Se (15% on Se2). Under 40 cm⁻¹ the fit can be off by tens of cm⁻¹, and can hide a weak instability. A mode can be low because its atoms are heavy, so these shares needn't show which atom is held most loosely.", "A separate calculation of its harmonic spectrum, by frozen waves, found no imaginary mode at its own wavevectors.", "The remaining notes are on the crystal's structure and ground state.", "The crystal's relaxation moved far from the starting structure."]}, "run_times": {"this_property": ["Drawing of randomly displaced supercells: 1 s on 4 vCPUs (AMD EPYC).", "r²SCAN single point, 76 runs: from 5 s (32 atoms, 12 k-points) to 51 s (40 atoms, 2×2×2 k-mesh) on 16 vCPUs, summing to 22 min.", "r²SCAN single point, 106 runs: from 25 s (24 atoms, 9 k-points) to 52 s (40 atoms, 6 k-points) on 4 vCPUs (Intel Xeon), summing to 65 min.", "r²SCAN DFPT permittivity and Born charges with their ground state (8 atoms, 75 k-points, further k-points of its own for the field's response): 53 s on 16 vCPUs (Intel Xeon).", "phono3py and FourPhonon, phonon Boltzmann transport with three-phonon scattering and randomly sampled four-phonon processes, after a fit of force constants to given forces (8 atoms, 1,430 three-phonon q-points): 3.8 min on 16 vCPUs (AMD EPYC).", "Together these used 11 vCPU-hours."]}}